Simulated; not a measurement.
{"formula": "Cs2Ni3Se4", "space_group": "Fmmm", "property": "band gap under pressure", "method": {"name": "r²SCAN+rVV10, from cells of slightly less and more volume with the shape and atoms relaxed, at 0 K", "program": "dft", "known_error": "In our tests of r²SCAN on nine mostly stiff crystals without moments, the gap's dE/d ln V was on average 1.0 eV from the measured one and its dE/dP 7 meV per GPa, though a soft crystal's error per GPa can be many times that."}, "caution": "Some of these results are doubtful; see the notes after them.", "structure": {"cell": {"a": 6.156, "b": 10.51, "c": 14.463}, "sites": [["Cs", "8i", 0, 0, 0.34], ["Ni", "4a", 0, 0, 0], ["Ni", "8e", 0.25, 0.25, 0], ["Se", "16m", 0, 0.1676, 0.1046]], "relaxed_in": "r²SCAN+rVV10", "starting_structure": "a calculated one from the Materials Project"}, "values": {"gap_slope_with_pressure_meV_per_GPa": 2.2, "gap_slope_with_log_volume_eV": -0.05, "least_direct_gap_slope_with_log_volume_eV": 0.11, "hydrostatic_bulk_modulus_GPa": 23.6}, "ground_state": {"method": "r²SCAN+rVV10", "program": "dft", "energy_above_hull_meV_per_atom": 0, "band_gap_eV": 0.84, "magnetic_order": "none"}, "notes_on_the_results": {"notes": ["With 2% less and more volume (steps of 0.02 in ln V), and the shape and atoms relaxed, the pressure changes by +0.50 and −0.44 GPa, which is a bulk modulus of 23.6 GPa. Each 1% of volume changes a by 0.14%, b by 0.11% and c by 0.75%.", "The r²SCAN+rVV10 gap changes by +1 meV when squeezed and by −1 meV when stretched, so dE/d ln V is −0.05 eV and dE/dP is 2.2 meV per GPa.", "The least direct gap changes by −3 meV when squeezed and by +2 meV when stretched, so its dE/d ln V is 0.11 eV and its dE/dP is −4.6 meV per GPa.", "A slope of under 1 eV in the volume is within the method's error, so even its sign is unsure.", "The remaining notes are on the crystal's structure and ground state.", "At its size, the gap in r²SCAN+rVV10 is typically 20 to 40% too narrow, by our tests, and can be under half the real one."]}, "run_times": {"this_property": ["r²SCAN+rVV10 relaxation in a fixed cell, 6 runs (9 atoms, 192 k-points): from 8 s (1 step) to 20 s (3 steps) on 16 vCPUs (AMD EPYC), summing to 86 s.", "r²SCAN+rVV10 single point with band energies, 3 runs (9 atoms, 5×5×5 k-mesh, bands at 45 k-points): 17 to 19 s each on 4 vCPUs (AMD EPYC), summing to 53 s.", "Together these used 26 vCPU-minutes."]}}